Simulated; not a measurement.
{"formula": "Ag6Br5Cl", "space_group": "P3m1", "property": "refractive index and optical absorption", "method": {"name": "r²SCAN+rVV10 by independent particles, moved to HSE06's gap, without excitons, local fields, phonons or spin–orbit coupling", "program": "dft", "known_error": "In our tests on 54 crystals with direct gaps over 1.2 eV, it missed the refractive index measured below the gap by 3% on average, while Abbe numbers were about a quarter too high, and absorption near the edge was often only half the measured."}, "notes": ["Local fields would lower the index and the absorption most for light polarised perpendicular to its layers. In our tests on four layered semiconductors, that index less the one within the layers was 0.2 to 0.6 too high, so a large birefringence may be half the real one, and a small one many times too small or of the wrong sign.", "The onsets share the error of HSE06's gap. In our tests on 80 compounds of Cu or Ag, HSE06 missed the measured gap by 0.35 eV on average, and was usually too narrow.", "The remaining notes are on the crystal's structure and ground state.", "r²SCAN+rVV10 puts Cu's and Ag's filled d levels too high, so such a compound's gap is typically 1 to 2 eV too narrow, and can close."], "caution": "Some of these results are doubtful; see the notes after them.", "values": {"refractive_index_at_long_wavelengths": 2.05, "electronic_permittivity": 4.19, "refractive_index_at_589_nm": 2.15, "refractive_index_at_589_nm_by_polarisation": {"across c": 2.11, "along c": 2.23}, "birefringence_at_long_wavelengths": 0.082, "birefringence_at_589_nm": 0.119, "abbe_number": null, "onset_of_direct_absorption_at_1_per_μm_eV": 2.5, "onset_above_band_gap_eV": 0.12, "onset_of_direct_absorption_at_10_per_μm_eV": 4.23, "direct_absorption_at_589_nm_per_μm": 0, "efficiency_of_an_ideal_solar_cell_0.5_μm_thick_by_direct_absorption_percent": 12.7}, "structure": {"cell": {"a": 4.306, "c": 19.856}, "sites": [["Ag", "1a", 0, 0, 0], ["Ag", "1a", 0, 0, 0.3166], ["Ag", "1a", 0, 0, 0.6553], ["Ag", "1b", "1/3", "2/3", 0.5716], ["Ag", "1b", "1/3", "2/3", 0.9082], ["Ag", "1c", "2/3", "1/3", 0.2327], ["Br", "1a", 0, 0, 0.1768], ["Br", "1a", 0, 0, 0.5155], ["Br", "1a", 0, 0, 0.8567], ["Br", "1b", "1/3", "2/3", 0.7112], ["Br", "1c", "2/3", "1/3", 0.3723], ["Cl", "1b", "1/3", "2/3", 0.0417]], "relaxed_in": "r²SCAN+rVV10", "starting_structure": "a calculated one, made by putting other elements into a structure from the Materials Project or the Crystallography Open Database and relaxing it with the learned potential PET-OMat"}, "ground_state": {"method": "r²SCAN+rVV10", "program": "dft", "energy_above_hull_meV_per_atom": 77, "magnetic_order": "none"}, "notes_on_the_results": {"notes": ["Every transition is moved up by 0.91 eV, which makes the least direct gap 2.39 eV, as in HSE06. That is also its band gap.", "The transition across r²SCAN+rVV10's least direct gap, at Γ, is weak: its Kane energy 2|p|²/m is 0.69 eV, as a mean over polarisations (1.0 across c and 0.00 along c). That is summed over the 2 transitions within about 0.03 eV of the lowest. The first transition at that point whose mean Kane energy is 1 eV or more lies 0.15 eV higher.", "The polarisations' onsets lie close together: their spread, from where one reaches 1 per μm to where all do, is 0.06 eV.", "Up to 9 eV, the mean ε₂, smoothed by 0.1 eV, has peaks of 2.1 at 5.5 eV and 6.2 at 7.7 eV.", "The mean index rises by 0.1848 from 656 to 486 nm, for an Abbe number of 6.3, which doesn't count, since the crystal absorbs at or near those wavelengths.", "Sunlight (AM1.5G) offers 7.7 mA/cm² above the band gap of 2.39 eV, of which a film 500 nm thick on a mirror, with no reflection at its front, absorbs 6.6. With only the radiative loss of a perfect absorber with that gap, a film's efficiency would be 12.7%.", "Spin–orbit coupling, which is left out, narrows the band gap by 0.07 eV, and may move the onsets by as much.", "The remaining notes are on the crystal's structure and ground state.", "The crystal's relaxation moved far from the starting structure.", "Another structure of this formula, one from Alexandria in space group C2/m, lies 76 meV per atom below the crystal."]}, "run_times": {"this_property": ["HSE06 single point with band energies (12 atoms, 98 k-points, bands at 4 k-points): 3.0 min on 16 vCPUs (Intel Xeon).", "r²SCAN+rVV10 single point with independent-particle optics (12 atoms, 98 k-points, 136 bands, k·p interpolation between the k-points): 1.9 min on 4 vCPUs (Intel Xeon).", "r²SCAN+rVV10 single point with independent-particle optics (12 atoms, 98 k-points, 1 k-point for the optics, 19 empty bands): 85 s on 4 vCPUs (Intel Xeon).", "Together these used 61 vCPU-minutes."]}}